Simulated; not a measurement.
{"formula": "NbNi3", "space_group": "Pmmn", "property": "electron–phonon coupling and superconductivity", "method": {"name": "Harmonic phonons and their coupling to the electrons by linear response in r²SCAN, without spin–orbit coupling, and then the isotropic Eliashberg equations, with an assumed μ* of 0.13, the conventional value (arXiv:cond-mat/9604124), which we take at the phonons' root mean square energy", "program": "dft", "known_error": "In our tests on 39 superconductors it gave 0.3 to 5.5 times the measured transition temperature, and typically 1.3 times, on 20 its λ was typically 1.5 times the value inferred from experiment, and a few metals that hardly superconduct, or don't, got transitions of up to 12 K."}, "notes": ["The mesh of phonons stands for a supercell 13 Å wide. The electrons' smearing of 0.4 eV, with which the phonons were calculated, can hide a weak charge-density wave. For the sums over the Fermi surface, the phonons and their coupling were interpolated onto a much denser mesh.", "A transition temperature of zero means that none was found down to 0.1 K."], "caution": "Some of these results are doubtful; see the notes after them.", "structure": {"origin_choice": 2, "cell": {"a": 4.216, "b": 5.062, "c": 4.512}, "sites": [["Nb", "2a", 0.25, 0.25, 0.1505], ["Ni", "2b", 0.25, 0.75, 0.1833], ["Ni", "4e", 0.25, 0.001, 0.6583]], "relaxed_in": "r²SCAN", "starting_structure": "a measured one from the Crystallography Open Database"}, "values": {"electron_phonon_coupling_lambda": 0.29, "lambda_by_the_element_that_moves": {"Nb": 0.08, "Ni": 0.21}, "three_lowest_branches_share_of_lambda_percent": 23, "most_strongly_coupled_share_of_the_zone_that_gives_half_of_lambda_percent": 41, "superconducting_temperature_K": 0.0, "superconducting_temperature_at_other_mu_star_K": {"0.10": 0, "0.16": 0}, "superconducting_temperature_anisotropic_K": 0.0, "sommerfeld_coefficient_with_phonon_enhancement_mJ_per_K2_per_mol_of_formula_units": 7.9, "states_of_both_spins_at_fermi_level_per_eV_per_atom": 0.65, "plasma_energy_eV": 3.5, "root_mean_square_fermi_speed_1e6_m_per_s": 0.29, "coupling_weighted_logarithmic_mean_phonon_energy_meV": 20, "coupling_weighted_root_mean_square_phonon_energy_meV": 22, "lambda_times_mean_square_phonon_energy_meV2": 150, "phonon_energy_below_which_half_of_lambda_lies_meV": 22, "highest_phonon_energy_meV": 35}, "ground_state": {"method": "r²SCAN", "program": "dft", "energy_above_hull_meV_per_atom": 0, "magnetic_order": "none"}, "notes_on_the_results": {"notes": ["With an eighth of the points on the mesh for the Fermi surface, λ comes out within 1%. The full mesh's density of states is within 3% of the converged one. The phonons' own mesh wasn't refined. The phonons were calculated directly at none of the wavevectors that would double the primitive cell, so an instability there could be missed."]}, "run_times": {"this_property": ["r²SCAN single point, 2 runs (8 atoms): 6 s (96 k-points) and 25 s (896 k-points) on 4 vCPUs (Intel Xeon).", "r²SCAN relaxation (8 atoms, 420 k-points, 4 steps): 9 s on 16 vCPUs (Intel Xeon).", "r²SCAN DFPT electron–phonon coupling with its ground state, Boltzmann resistivity and Eliashberg equations (8 atoms, 9×9×9 k-mesh, 3×3×3 q-mesh, 20×20×20 fine k- and q-mesh): 12 min on 60 vCPUs (AMD EPYC).", "Together these used 12 vCPU-hours."]}}